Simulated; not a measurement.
{"formula": "RhZrTe2", "space_group": "P2_1/c", "property": "electric field gradients and quadrupole couplings", "method": {"name": "r²SCAN+rVV10", "program": "dft", "known_error": "In our tests on 74 crystals, 83 quadrupole couplings of various elements lay typically 10% from the measured ones, and within 25% four times in five, though small ones can be far off."}, "notes": ["The gradients are for atoms at rest. Vzz is the tensor's principal value of largest size. A coupling is the size of eQVzz/h, for the isotope's tabulated quadrupole moment Q (Stone, IAEA, INDC(NDS)-0833, 2021). A site's number counts its element's sites in the structure's order.", "Spin–orbit coupling is left out, which can move the gradients at and beside Te. In our tests it moved some heavy elements' by next to nothing, and Bi's in Bi₂Se₃ by over half."], "caution": "Some of these results are doubtful; see the notes after them.", "structure": {"cell": {"a": 8.284, "b": 6.696, "c": 8.349, "beta": 118.35}, "sites": [["Rh", "4e", 0.1172, 0.1564, 0.0676], ["Zr", "4e", 0.0194, 0.5275, 0.8105], ["Te", "4e", 0.232, 0.7405, 0.656], ["Te", "4e", 0.3293, 0.2404, 0.9175]], "relaxed_in": "r²SCAN+rVV10", "starting_structure": "a calculated one from the Alexandria database"}, "values": {"sites": {"Rh": {"Vzz_1e21_V_per_m2": 7.81, "asymmetry": 0.16}, "Zr": {"Vzz_1e21_V_per_m2": 9.88, "asymmetry": 0.5, "Vzz_axis": "at 88° to its shortest bond (to Rh)", "isotope": "91Zr", "quadrupole_coupling_size_MHz": 42.1, "highest_NQR_line_MHz": 12.1}, "Te1": {"Vzz_1e21_V_per_m2": 20.6, "asymmetry": 0.77}, "Te2": {"Vzz_1e21_V_per_m2": 14.7, "asymmetry": 0.46}}}, "ground_state": {"method": "r²SCAN+rVV10", "program": "dft", "energy_above_hull_meV_per_atom": 70, "magnetic_order": "none"}, "notes_on_the_results": {"notes": ["At Rh, Te1 and Te2, a coarser mesh of k-points may change the gradient by up to a quarter, or by 0.04 × 10²¹ V/m² where it is small."]}, "run_times": {"this_property": ["r²SCAN+rVV10 single point with electric field gradients, 2 runs (16 atoms): 46 s (240 k-points) and 63 s (504 k-points) on 16 vCPUs (Intel Xeon)."]}}